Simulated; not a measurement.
{"formula": "Tl4CePu3O12", "space_group": "C2/m", "property": "magnetic ground state among collinear orders", "method": {"name": "r²SCAN+U (U = 1 eV on Ce and 1 eV on Pu)", "program": "dft", "known_error": "Our tests don't give its error for the magnetic order of a compound of Np or Pu, and it can choose the wrong order, or give one to a crystal that really has none."}, "notes": ["The moments are spins alone, and a site's is that within a sphere whose radius is about 0.4 of its atom's shortest bond.", "A label such as Pu2 counts that element's sites, in the structure's order.", "The values with spin–orbit coupling rest on a further run, with no atom moved and the spins started along c. All the others leave it out. A small change in an actinide's spin doesn't show that the coupling matters little.", "The moments on plutonium are the spins alone, without the orbital moment, which opposes the spin and is usually as large or larger. The real moments on plutonium, and their order, may be quite different, or they may vanish.", "In our tests on UO₂, CeO₂ and CeF₃, the gap in r²SCAN+U was about 1 to 3 eV too narrow (against the measured gaps in Chen and Kaltsoyannis, J. Phys. Chem. C 126, 11426, 2022; Lukens et al., Chemical Science, 2023; and Itoh et al., Journal of Luminescence, 2009).", "With spin–orbit coupling a gap in r²SCAN+U is usually too narrow, so it needn't be nearer the real one than the gap without.", "With a U, an order of the f orbitals can distort a crystal far more than it really does."], "caution": "Some of these results are doubtful; see the notes after them.", "values": {"magnetic_order": "antiferromagnetic", "kind_of_order_is_decided_in_this_method": true, "net_moment_μB_per_formula_unit": 0.0, "site_moments_μB": {"Pu2": [2.77, -2.77], "Pu1": [2.01, -2.01], "O4": [0.04, -0.04], "O2": [0.12, -0.12]}, "with_spin_orbit": {"sizes_of_spin_moments_μB": {"Pu": {"from": 1.8, "to": 2.58}}}, "without_it_on_the_same_k_points": {"sizes_of_spin_moments_μB": {"Pu": {"from": 2.01, "to": 2.77}}}, "list_of_orders": [{"order": "the ground state's order (spins opposed in all of the Pu1–Pu2 pairs at 4.32 Å, all of the Pu2–Pu2 pairs at 4.32 Å and none at 6.10 Å)", "energy_meV_per_magnetic_atom": -15.7}, {"order": "spins opposed in half of the Pu1–Pu2 pairs at 4.32 Å, all of the Pu2–Pu2 pairs at 4.32 Å and half at 6.10 Å", "energy_meV_per_magnetic_atom": -12.7}, {"order": "spins opposed in half of the Pu1–Pu2 pairs at 4.32 Å, all of the Pu2–Pu2 pairs at 4.32 Å and all at 6.10 Å", "energy_meV_per_magnetic_atom": -10.9}, {"order": "parallel spins", "energy_meV_per_magnetic_atom": 0}]}, "structure": {"cell": {"a": 8.638, "b": 12.2, "c": 7.465, "beta": 125.17}, "sites": [["Tl", "2a", 0, 0, 0], ["Tl", "2b", 0, 0.5, 0], ["Tl", "4f", 0.25, 0.25, 0.5], ["Ce", "2c", 0, 0, 0.5], ["Pu", "2d", 0, 0.5, 0.5], ["Pu", "4e", 0.25, 0.25, 0], ["O", "4g", 0, 0.2501, 0], ["O", "4i", 0.2734, 0, 0.4974], ["O", "8j", 0.1247, 0.376, 0.7482], ["O", "8j", 0.1279, 0.1275, 0.755]], "relaxed_in": "r²SCAN+U (U = 1 eV on Ce and 1 eV on Pu)", "starting_structure": "a calculated one from the Alexandria database"}, "ground_state": {"method": "r²SCAN+U", "program": "dft", "energy_above_hull_meV_per_atom": 173}, "notes_on_the_results": {"notes": ["By their coarse meshes of k-points, the list's energies can be several meV off.", "The crystal's structure is within 0.1 Å of space group I4/mmm.", "The crystal's relaxation began in space group Im-3m with 20 atoms in the primitive cell, and didn't keep that symmetry.", "Spins are opposed in all of the Pu1–Pu2 pairs at 4.31 Å and in all of the Pu2–Pu2 pairs at 4.32 Å. The pairs that O bridges at over 140° are Pu–O–Pu at 4.32 Å (180°), all opposed.", "This is the lowest state found from 11 collinear starts. The list's distances and energies, per Pu, are from rougher runs with fewer k-points, on the structure relaxed from parallel spins. With the two compared states relaxed and with the full k-points, this state lies 15.8 meV per Pu below parallel spins. The list leaves out further states, from −9.1 up.", "The electrons with a U may settle in several states, and this is the lowest that a search found in this cell. The orbitals with a U have less symmetry than the starting structure, and the atoms were free to follow. A run that starts from free atoms' orbitals, with high parallel spins, ends instead in a metal. That lies 46 meV per atom above the lowest state that a search of the orbitals finds, with both on a starting guess that a learned potential had relaxed and DFT hadn't.", "The ground state's band edges weren't searched for again with spin–orbit coupling, so its gap with that may be too wide."]}}